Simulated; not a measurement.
{"formula": "Bi4(BO3)4(O2)", "space_group": "P-1", "property": "orbital make-up of the electronic states", "method": {"name": "r²SCAN, with Löwdin's projections of the states", "program": "our DFT code", "known_error": "In our tests on 61 crystals, our DFT code and VASP agreed within 0.05 eV on a centre and 1 point on a share nine times in ten, but another choice of orbitals often changes a share by 10 to 60% of itself, and typically moves a centre by 0.1 eV, or by 0.3 for an early metal's d and 0.7 for a metal's p."}, "notes": ["Our DFT code projects the states on free atoms' orbitals, made orthogonal by Löwdin's method, and our own script averages over energy, so counts and shares are approximate.", "A shell's centre is the mean energy of the middle 80% of its filled states, over all its element's atoms, and its marks are the means around their 10% and 90% points. Its count includes its share of the bonds, so a formally empty shell has one too.", "What a shell has below the lowest energy that is counted, as in the 2s bands of N, O and F, is left out, so its count can be short.", "Energies are from the valence-band top, and states are counted down to −12 eV, or −17 for Bi 6s. A shell may have gaps between its marks, so its centre is a mean and needn't be a level. Weight in a distant band can pull a mark far out, and the centre too.", "The shares of the highest filled and the lowest empty state are means over any states that are degenerate with them. Those within 0.3 eV can differ, since a flatter band nearby can outweigh that state.", "The rest of the states lies in shells that aren't named, such as most elements' outer s, or in no orbital, as between the atoms.", "These states are calculated without spin–orbit coupling, which would split Bi 6p.", "The remaining notes are on the crystal's structure and ground state.", "Where the moments lie on non-metals, the gap in r²SCAN can be far narrower than a hybrid functional's.", "r²SCAN can choose the wrong magnetic order, or give one to a crystal that really has none."], "caution": "The crystal's structure or ground state is in some doubt; see the notes after the results.", "structure": {"cell": {"a": 5.241, "b": 8.152, "c": 8.542, "alpha": 116.65, "beta": 95.38, "gamma": 92.67}, "sites": [["Bi", "2i", 0.1376, 0.198, 0.4415], ["Bi", "2i", 0.2867, 0.532, 0.1728], ["B", "2i", 0.1698, 0.2504, 0.8444], ["B", "2i", 0.3603, 0.6226, 0.6487], ["O", "2i", -0.0106, 0.3196, 0.9592], ["O", "2i", 0.0799, 0.9729, 0.9503], ["O", "2i", 0.1032, 0.134, 0.6696], ["O", "2i", 0.24, 0.7232, 0.5755], ["O", "2i", 0.2417, 0.4748, 0.6639], ["O", "2i", 0.3802, 0.3333, 0.2927], ["O", "2i", 0.4189, 0.3221, 0.9264]], "relaxed_in": "r²SCAN", "starting_structure": "a calculated one from the Alexandria database"}, "values": {"filled_shells": {"Bi 6s": {"electrons_per_atom": 1.8, "centre_eV": -8.19, "lower_mark_eV": -10.1, "upper_mark_eV": -1.1}, "Bi 6p": {"electrons_per_atom": 1.3, "centre_eV": -3.77, "lower_mark_eV": -6.1, "upper_mark_eV": -1.2}, "B 2p": {"electrons_per_atom": 1.0, "centre_eV": -4.46, "lower_mark_eV": -6.4, "upper_mark_eV": -2.7}, "O 2p": {"electrons_per_atom": 4.8, "centre_eV": -3.18, "lower_mark_eV": -7.0, "upper_mark_eV": -0.8}}, "shares_within_0.3_eV_of_the_valence_band_top_percent": {"O 2p": 78, "Bi 6s": 14, "Bi 6p": 6, "B 2p": 1, "the rest": 2}, "shares_within_0.3_eV_of_the_conduction_band_bottom_percent": {"O 2p": 95, "Bi 6p": 2, "B 2p": 1, "the rest": 2}, "shares_of_the_highest_filled_state_percent": {"O 2p": 80, "Bi 6s": 13, "Bi 6p": 4, "the rest": 2}, "shares_of_the_lowest_empty_state_percent": {"O 2p": 93, "Bi 6p": 4, "B 2p": 1, "the rest": 2}, "other_spins_edge_below_the_valence_band_top_eV": 0.01, "other_spins_edge_above_the_conduction_band_bottom_eV": 2.13, "top_and_bottom_have_opposite_spins": false}, "ground_state": {"method": "r²SCAN", "program": "our DFT code", "energy_above_hull_meV_per_atom": 90, "magnetic_order": "ferromagnetic", "kind_of_order_is_decided_in_this_method": false}, "notes_on_the_results": {"notes": ["The remaining notes are on the crystal's structure and ground state.", "The magnetic order is undecided, since the lowest states are too close to rank with confidence.", "The gap depends on the order: in r²SCAN and on the same k-points, another state, with opposed spins and no net moment, has a gap that is 0.07 eV wider."]}, "run_times": {"this_property": ["Our DFT code, r²SCAN single point with density of states (22 atoms, 80 k-points, 704-point k-mesh for the density of states, spin-polarised): 2.1 min on 16 vCPUs (AMD EPYC)."]}}